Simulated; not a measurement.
{"formula": "YWN3", "space_group": "Ama2", "property": "phonon spectrum", "method": {"name": "harmonic phonons by finite displacements in r²SCAN", "program": "The DFT code for the forces and phonopy 4.13 for the interpolation, with our own scripts for the force constants and sums", "known_error": "In our tests of r²SCAN on insulators without moments, the highest optical frequency at Γ, without any longitudinal shift, was typically 1.3% from the measured one (91 crystals) and the entropy at 298 K 1.2% (62), with nine in ten within about 6 and 4%, but one soft polar mode was 30% too low."}, "notes": ["The force constants are from frozen waves at 6 distinct wavevectors, on a superlattice that is at least 7 Å across.", "The LO–TO splitting is from Born charges and ε∞ found by perturbation theory with r²SCAN.", "The optical frequencies at Γ are without the shift of the longitudinal modes.", "On a superlattice under 10 Å across the displacements may be off by 5% or more, since it has few of the long waves on which they rest.", "The sums over the modes are given whether or not the crystal survives to each temperature, and leave out anharmonicity and thermal expansion.", "An instability between the calculated wavevectors could be missed, as could a weak one to a uniform strain.", "The Debye temperature is that of a Debye spectrum with the same mean frequency, and can lie far from the usual one, which rests on the sound waves.", "The dispersion's lines are in the reciprocal axes of the conventional cell, and run from Γ up to the wave that doubles the primitive cell. A point with * is interpolated, which is least sure for the lowest branches, and can make a real mode imaginary. At ζ = 0 the longitudinal modes have their shift for that direction. On a superlattice under 10 Å across, a low mode with * can be off by half or more, as one was in our test of HfVGe.", "Wavevectors q are in the reciprocal axes of the conventional cell. After ≡ comes the shortest equivalent one.", "The values leave out spin–orbit coupling.", "The remaining notes are on the crystal's structure and ground state.", "The gap in r²SCAN is typically 20 to 30% too narrow, by our tests."], "caution": "The crystal's structure or ground state is in some doubt; see the notes after the results.", "structure": {"cell": {"a": 3.746, "b": 14.556, "c": 5.427}, "sites": [["Y", "4b", 0.25, 0.1704, 0], ["W", "4b", 0.25, 0.4117, 0.0486], ["N", "4b", 0.25, 0.0553, 0.6384], ["N", "4b", 0.25, 0.3033, 0.2284], ["N", "4b", 0.25, 0.3827, 0.7273]], "relaxed_in": "r²SCAN", "starting_structure": "a calculated one from the Materials Project"}, "values": {"has_imaginary_modes": false, "highest_frequency_cm-1": 1001, "optical_frequencies_at_gamma_cm-1": [71, 107, 109, 144, 154, 157, 168, 179, 192, 274, 306, 317, 345, 381, 397, 400, 418, 489, 494, 544, 555, 595, 748, 781, 814, 917, 954], "highest_longitudinal_frequency_at_gamma_cm-1": 1000, "frequencies_at_zone_boundary_cm-1": {"q = (0, 0, 1) ≡ (0, 1, 0)": [46, 53, 58, 94, 106, 115, 119, 150, 154, 170, 179, 232, 262, 304, 329, 361, 361, 390, 411, 413, 482, 532, 571, 594, 610, 744, 814, 820, 948, 957], "q = (0, 1/2, 1/2)": [51, 71, 87, 94, 122, 128, 129, 134, 147, 163, 189, 219, 263, 284, 329, 344, 362, 400, 409, 433, 470, 501, 524, 574, 595, 810, 813, 828, 941, 992], "q = (1/2, 1/2, 1/2)": [62, 67, 118, 122, 131, 142, 172, 175, 200, 203, 206, 207, 279, 291, 314, 316, 340, 346, 454, 459, 484, 507, 547, 562, 745, 747, 807, 807, 966, 966], "q = (1/2, 0, 0)": [63, 63, 133, 133, 144, 144, 165, 165, 201, 201, 225, 225, 269, 269, 321, 321, 369, 369, 444, 444, 505, 505, 555, 555, 739, 739, 807, 807, 960, 960], "q = (1/2, 0, 1) ≡ (1/2, 1, 0)": [84, 84, 124, 124, 137, 137, 176, 176, 206, 206, 233, 233, 273, 273, 316, 316, 357, 357, 443, 443, 485, 485, 567, 567, 743, 743, 808, 808, 960, 960]}, "dispersion_cm-1": {"(ζ, 0, 0)": {"ζ = 0": [0, 0, 0, 71, 107, 109, 145, 154, 157, 168, 179, 192, 274, 306, 317, 381, 397, 400, 418, 439, 489, 494, 544, 555, 748, 781, 800, 814, 917, 954], "ζ = 1/4*": [71, 74, 88, 93, 140, 142, 149, 161, 176, 190, 198, 206, 262, 297, 307, 357, 375, 406, 420, 436, 500, 501, 542, 560, 746, 747, 801, 823, 939, 959], "ζ = 1/2": [63, 63, 133, 133, 144, 144, 165, 165, 201, 201, 225, 225, 269, 269, 321, 321, 369, 369, 444, 444, 505, 505, 555, 555, 739, 739, 807, 807, 960, 960]}, "(0, ζ, 0)": {"ζ = 0": [0, 0, 0, 77, 107, 109, 144, 157, 162, 168, 179, 222, 274, 306, 325, 345, 381, 397, 400, 418, 489, 537, 555, 595, 610, 748, 814, 814, 951, 954], "ζ = 1/2*": [26, 38, 62, 68, 103, 110, 147, 151, 156, 168, 177, 228, 267, 304, 328, 349, 374, 392, 407, 415, 486, 533, 564, 595, 610, 746, 814, 817, 949, 956], "ζ = 1": [46, 53, 58, 94, 106, 115, 119, 150, 154, 170, 179, 232, 262, 304, 329, 361, 361, 390, 411, 413, 482, 532, 571, 594, 610, 744, 814, 820, 948, 957]}, "(0, 0, ζ)": {"ζ = 0": [0, 0, 0, 71, 109, 112, 144, 154, 157, 178, 192, 219, 274, 306, 317, 345, 381, 397, 400, 420, 494, 512, 544, 572, 595, 781, 814, 835, 917, 1000], "ζ = 1/2*": [53, 70, 87, 89, 121, 128, 129, 134, 150, 164, 190, 221, 260, 285, 327, 343, 363, 399, 409, 437, 472, 491, 532, 572, 595, 808, 813, 830, 941, 992], "ζ = 1": [46, 53, 58, 94, 106, 115, 119, 150, 154, 170, 179, 232, 262, 304, 329, 361, 361, 390, 411, 413, 482, 532, 571, 594, 610, 744, 814, 820, 948, 957]}}, "density_of_states": {"bin_width_cm-1": 100, "percent_of_modes": [11, 23, 12, 13, 12, 9, 1, 5, 7, 7, 0]}, "mean_frequency_cm-1": 387, "mean_frequency_by_element_cm-1": {"Y": 155, "W": 197, "N": 528}, "debye_temperature_of_the_mean_frequency_K": 743, "widest_gap_cm-1": 82, "branch_groups": [{"branches": 12, "range_cm-1": [0, 233], "kinetic_energy_percent": {"Y": 47, "W": 41, "N": 12}}, {"branches": 16, "range_cm-1": [258, 835], "kinetic_energy_percent": {"N": 91}}, {"branches": 2, "range_cm-1": [917, 1001], "kinetic_energy_percent": {"N": 97}}], "zero_point_energy_meV_per_atom": 72.0, "vibrational_free_energy_meV_per_atom": {"50 K": 72, "100 K": 70, "200 K": 60, "298 K": 42, "600 K": -46, "1000 K": -217}, "vibrational_entropy_J_per_K_mol_atoms": {"50 K": 1.7, "100 K": 5.7, "200 K": 13.7, "298 K": 20.3, "600 K": 34.8, "1000 K": 46.8}, "isochoric_heat_capacity_J_per_K_mol_atoms": {"50 K": 3.5, "100 K": 8.4, "200 K": 14.7, "298 K": 18.3, "600 K": 22.7, "1000 K": 24.0}, "isochoric_specific_heat_at_298_K_J_per_g_K": 0.291, "mean_on_site_force_constant_N_per_m": {"Y": 157, "W": 693, "N": 278}, "rms_displacement_along_one_axis_at_298_K_Å": {"Y": 0.082, "W": 0.056, "N": 0.085}, "rms_displacement_along_one_axis_at_0_K_Å": {"Y": 0.039, "W": 0.026, "N": 0.056}, "rms_displacement_by_axis_at_298_K_Å": {"Y": {"a": 0.064, "b": 0.098, "c": 0.081}, "W": {"a": 0.051, "b": 0.056, "c": 0.062}, "N": {"a": 0.072, "b": 0.093, "c": 0.088}}}, "ground_state": {"method": "r²SCAN", "program": "dft", "energy_above_hull_meV_per_atom": 35, "magnetic_order": "none"}, "notes_on_the_results": {"notes": ["The zone's boundary is listed only where a wave doubles the cell. The softest mode there has 51% of its kinetic energy on W, 34% on Y and 15% on N, and moves the atoms mostly along c. N moves furthest.", "The remaining notes are on the crystal's structure and ground state.", "The crystal lies 35 meV per atom above another structure of this formula, one from our own calculations in space group Pnma."]}, "run_times": {"this_property": ["r²SCAN single point, 21 runs (10 atoms, 192 k-points): 25 to 44 s each on 4 vCPUs (AMD EPYC), summing to 12 min.", "r²SCAN single point, 61 runs (20 atoms, 96 k-points): 13 to 31 s each on 16 vCPUs (AMD EPYC), summing to 19 min.", "r²SCAN DFPT permittivity and Born charges with their ground state (10 atoms, 96 k-points, further k-points of its own for the field's response): 16 s on 16 vCPUs (AMD EPYC).", "phonopy, phonon spectrum and thermal properties from given force constants (10 atoms): 3 s on 4 vCPUs (AMD EPYC).", "phonopy, phonon density of states from given force constants (10 atoms): 3 s on 4 vCPUs (AMD EPYC).", "phonopy, phonon dispersion from given force constants (10 atoms): 2 s on 4 vCPUs (AMD EPYC).", "Together these used 5.8 vCPU-hours."]}}